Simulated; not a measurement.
{"formula": "NbCr2", "space_group": "Fd-3m", "property": "surface energy and work function", "of": {"face": "(1 1 0)", "terminations": ["half a plane of Cr, with NbCr at 1.22 Å beneath it as cut", "half a plane of Cr, with NbCr at 1.22 Å beneath it as cut"]}, "method": {"name": "r²SCAN on a slab", "program": "dft", "known_error": "In our r²SCAN tests, work functions were 0.2 eV too low on average and up to 0.7 (37 faces of 16 crystals), and five elements' mean surface energies within 21% of measurement; compounds' are untested."}, "notes": ["The slab has no spin, so any moment that Cr would take up at the face is left out.", "The surface stress is rough: in our test on one face of a metal, it went from 0.8 to 1.9 N/m with the mesh and the thickness.", "The cut leaves half of one plane on each side, and a face that ends in a whole plane can have very different values.", "The cut breaks 41.4 Nb–Cr (2.87 Å), 17.8 Cr–Cr (2.44 Å) and 5.9 Nb–Nb (2.99 Å) bonds per nm², for the two new faces together.", "The slab's two sides end in the same planes, but their atoms may lie differently, so its energy and stress are their means, and any pair of numbers has one for each.", "The slab is bare and stoichiometric. A learned potential (PET-OMat) chose its cut and starting positions, from which r²SCAN relaxed it, with its middle held. A reconstruction may have been missed, and no other thickness was tried.", "The remaining notes are on the crystal's structure and ground state.", "r²SCAN puts the magnetic metals Cr, Fe and Co too low in energy beside many of their compounds, so one that has been made can seem unstable, most of all where that element is among its competing phases."], "structure": {"origin_choice": 2, "cell": {"a": 6.914}, "sites": [["Nb", "8a", 0.125, 0.125, 0.125], ["Cr", "16d", 0.5, 0.5, 0.5]], "relaxed_in": "r²SCAN", "starting_structure": "a measured one from the Crystallography Open Database", "slab": {"atoms": 60, "thickness_A": 12.2, "surface_cell": {"a": 4.89, "b": 13.83, "gamma": 90.0}}}, "values": {"mean_surface_energy_J_per_m2": 3.29, "work_function_eV": [4.37, 4.16], "mean_tensile_surface_stress_averaged_over_directions_N_per_m": 3.5, "outer_atoms_move_out_from_slab_middle_A": [{"Cr": -0.32}, {"Cr": -0.23}]}, "ground_state": {"method": "r²SCAN", "program": "dft", "energy_above_hull_meV_per_atom": 151, "magnetic_order": "none"}, "notes_on_the_results": {"notes": ["Another cut of this face gives 3.29 J/m², as the mean of its two sides.", "Another cut of this face gives 3.33 J/m²."]}, "run_times": {"this_property": ["The learned potential PET-OMat, first guess at the structure, which DFT may not use (6 atoms): 11 s on 4 vCPUs (Intel Xeon).", "The learned potential PET-OMat, screening and relaxations of candidate slabs, 4 runs (at most 112 atoms): from 42 s (1 face) to 2.9 min (7 faces) on 16 vCPUs (AMD EPYC), summing to 5.7 min.", "r²SCAN relaxation in a fixed cell, 7 runs (cell with vacuum): from 1.8 min (24 atoms, 64 k-points, 6 steps) to 36 min (60 atoms, 24 k-points, 8 steps) on 16 vCPUs, summing to 96 min.", "r²SCAN single point, 10 runs: from 41 s (24 atoms, 144 k-points, cell with vacuum) to 8.2 min (60 atoms, 48 k-points, cell with vacuum) on 16 vCPUs, summing to 26 min.", "r²SCAN single point, 3 runs (6 atoms): from 59 s (2,736 k-points) to 3.5 min (2,592 k-points) on 4 vCPUs, summing to 5.7 min.", "Together these used 35 vCPU-hours.", "These runs were for 7 cuts of its faces together."]}}